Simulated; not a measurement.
{"formula": "SrMg2Au2Zn2", "space_group": "R-3m", "property": "orbital make-up of the electronic states", "method": {"name": "r²SCAN, with Löwdin's projections of the states", "program": "our DFT code", "known_error": "In our tests on 61 crystals, our DFT code and VASP agreed within 0.05 eV on a centre and 1 point on a share nine times in ten, but another choice of orbitals often changes a share by 10 to 60% of itself, and typically moves a centre by 0.1 eV, or by 0.3 for an early metal's d and 0.7 for a metal's p."}, "notes": ["Our DFT code projects the states on free atoms' orbitals, made orthogonal by Löwdin's method, and our own script averages over energy, so counts and shares are approximate.", "A shell's centre is the mean energy of the middle 80% of its filled states, over all its element's atoms, and its marks are the means around their 10% and 90% points. Its count includes its share of the bonds, so a formally empty shell has one too.", "In our tests against measurement (in arXiv:1505.05245 and arXiv:2007.11150), r²SCAN put the d states of Zn and Cd 1.6 to 3.2 eV too high.", "Energies are from the Fermi level, and states are counted down to −12 eV, or −17 for Zn 3d. A shell may have gaps between its marks, so its centre is a mean and needn't be a level. Weight in a distant band can pull a mark far out, and the centre too.", "Densities of states are of both spins, and are converged to about 5%, except beside narrow peaks and in dips. Those at the Fermi level are averaged over about 0.1 eV, so beside a steep edge they take in its tail.", "The empty d shell of Sr is projected on for the shares, and not for the counts.", "The d shell of Sr is wide enough to take in part of the neighbours' states, so its weight at the Fermi level can be too high.", "These states are calculated without spin–orbit coupling, which would split Au 5d."], "caution": "Some of these results are doubtful; see the notes after them.", "values": {"filled_shells": {"Au 5d": {"electrons_per_atom": 9.8, "centre_eV": -5.09, "lower_mark_eV": -6.1, "upper_mark_eV": -4.5}, "Zn 3d": {"electrons_per_atom": 10.0, "centre_eV": -7.51, "lower_mark_eV": -7.7, "upper_mark_eV": -6.9}}, "states_at_the_fermi_level_per_eV_per_atom": 0.44, "mean_states_per_eV_per_atom_in_ranges_from_the_fermi_level": {"−1.5 to 0 eV": 0.35, "−0.3 to 0 eV": 0.42, "0 to 0.3 eV": 0.47, "0 to 1.5 eV": 0.42}, "shares_at_the_fermi_level_percent": {"Sr 4d": 23, "Au 5d": 3, "the rest": 74}, "states_at_the_fermi_level_per_eV_per_atom_of_its_element": {"Sr 4d": 0.7, "Au 5d": 0.048, "Zn 3d": 0.006}}, "structure": {"cell": {"a": 4.529, "c": 25.516}, "sites": [["Sr", "3a", 0, 0, 0], ["Mg", "6c", 0, 0, 0.1338], ["Au", "6c", 0, 0, 0.2419], ["Zn", "6c", 0, 0, 0.4217]], "relaxed_in": "r²SCAN", "starting_structure": "a calculated one from the Alexandria database"}, "ground_state": {"method": "r²SCAN", "program": "our DFT code", "energy_above_hull_meV_per_atom": 25, "magnetic_order": "none"}, "notes_on_the_results": {"notes": ["Within 1.5 eV of the Fermi level the density of states, per eV and atom and averaged over about 0.1 eV, is highest (0.49) at +0.25 eV. Within 1.5 eV of the Fermi level it is lowest (0.31) at the upper end of that range.", "The rest of the states lies in shells that aren't named, such as most elements' outer s, or in no orbital, as between the atoms. At the Fermi level it is so large that the named shells are a poor description. Most metals' empty p shells aren't projected on, so their neighbours' counts and shares take in part of that weight."]}, "run_times": {"this_property": ["Our DFT code, r²SCAN single point with density of states, 2 runs (7 atoms, 9×9×9 k-mesh, 17×17×17 k-mesh for the density of states): 19 to 23 s each on 16 vCPUs (AMD EPYC).", "Of these, the runs added for the analysis of the shells (methods run: r²SCAN) used 5.1 vCPU-minutes.", "Of these, the runs added for the analysis of the Fermi level (methods run: r²SCAN) used 6.1 vCPU-minutes.", "A calculation may also rest on runs that weren't added for it."]}}